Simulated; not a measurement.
{"property": "XPS core-level shifts at a defect", "host": "monoclinic ZrO₂", "formula": "ZrO2", "space_group": "P2_1/c", "defect": "Y on a site of Zr", "symbol": "Y_Zr(-1)", "charge": -1, "series": ["Core-level shifts of the host's atoms around a guest on a site of Zr in monoclinic ZrO₂"], "method": "Every value is calculated by DFT, and not measured, in the plane-wave PAW program VASP 6.6.1. The cell has 144 sites, on a lattice from r²SCAN in our DFT code, with one mean-value k-point, a cutoff of 410 eV and the PAW files O, Y_sv and Zr_sv. The start is the lowest state of this charge in an earlier search of many sites, shapes and spins, in r²SCAN and HSE06. Its relaxation is in the meta-GGA r²SCAN, as a closed shell. That state's bonds, charges and core levels are used to choose at most three atoms, within 5.5 Å of the defect. On that structure, r²SCAN, the screened hybrid HSE06 and the GGA PBEsol give each one's binding energy as the difference of two total energies (ΔSCF), without and with a whole core hole. Its electron leaves the cell, the valence electrons relax, and the atoms and the other core electrons are held. The hole has no spin, and there is no spin–orbit coupling. Such an energy holds a constant of the PAW file, so only its shift is given, from a reference in the same supercell. Our own code aligns each cell with the perfect one by its far atoms' core levels, and takes out the potential of a charged defect's images, as Kumagai and Oba's point charges (Phys. Rev. B 89, 195205) in the crystal's calculated static permittivity. Bader charges are from critic2, with the smooth valence density summed in the whole density's basins, so they can differ from all-electron ones. The warm-ups start from neutral atoms' density, which in a charged cell draws a harmless warning from VASP's mixer (BRMIX).", "definitions": "A positive shift is to a higher binding energy. It's that between two peaks of one sample, with one Fermi level, in the limit of few defects. A defect that moves the Fermi level also moves all the peaks together, which isn't counted. A charged defect's own potential is counted, with no screening by free carriers or by a nearby defect of the other sign. The initial-state part is from the Kohn–Sham core level in the ground state, and the screening part is the rest, which is negative where the electrons screen the hole better than at the reference. The final state is the one that an SCF with a closed shell reached, and there are no satellites, widths or intensities. Few atoms lie beside a dilute defect, so a shift doesn't show that its peak could be seen. A small v is a vacancy.", "lab_check": "This method missed its lab check, whose mark was a mean miss of 25%. On 36 shifts of a host's atom with one or two known bonds changed, r²SCAN's mean miss was 0.63 eV, or 56% of the measured shifts' mean size (59% in HSE06 and 52% in PBEsol). Of the 34 that were measured at 0.3 eV or more, it gave 33 the right sign and 1 almost no shift, but it gave the smaller shift of Si–H in silicon the wrong sign. All are lines of O, C, Si, Ge or As, so no metal's line was checked, and none was measured at a lone defect in a bulk crystal. They are of the same bond at a surface, at an interface or in a film, where its strain, screening and charge differ. Our shift was too large in 13 of the 14 where our defect was charged (mostly O–H), and too small in 15 of the 22 where it was neutral. On 6 shifts between two forms of a guest, mostly in heavily doped or implanted samples, r²SCAN's mean miss was 2.55 eV (89%), with every sign right. Most of that miss is from two shifts in SiO₂ between forms of opposite charge, which it made about 2.5 times too large.", "known_error": "In our tests in r²SCAN, a cell about twice as large moved 35 shifts at 16 charged defects by a mean 0.02 eV (1.5% of their mean size) and at most 0.08, and 12 shifts at 6 neutral ones by a mean 0.04 eV (6%) and at most 0.15, at a deep defect in silicon. A cutoff of 600 eV with harder PAW files for the light elements moved 20 shifts by a mean 0.01 eV (0.7%). Like atoms' core levels in the perfect cells differ by up to 0.04 eV, and mostly by under 0.01, so a shift of under 0.1 eV means little. Searching 61 defects again, with three times the random moves, found a lower state at 7 of their 183 stable charges (4%).", "notes": ["Y's own line isn't given, as this defect is the reference for Y's other forms in this crystal."], "lines": [{"line": "O 1s", "atom": "O3", "which": "the O whose bonds the defect changes most, or one of several such, which is on or near a site of its own, 2.2 Å from the nearest part of the defect", "neighbours_in_r²SCAN": "2 Zr at 2.00 to 2.10 Å and 1 Y at 2.18 Å", "Bader_charge_in_r²SCAN_e": -1.31, "against": "the line of O on the same kind of site in the perfect crystal", "shift_eV": {"r²SCAN": -0.47, "HSE06": -0.5, "PBEsol": -0.45}, "shift_from_the_mean_line_of_all_its_sites_eV": {"r²SCAN": -0.69, "HSE06": -0.75, "PBEsol": -0.67}, "agreement_between_methods": "The three methods agree on the sign. They span 0.05 eV, or 11% of their mean size.", "parts_in_r²SCAN_eV": {"initial_state": -0.54, "screening": 0.07}, "alignment_and_images_included_in_r²SCAN_eV": -0.21, "reference_sites_in_r²SCAN": [{"share": 0.5, "neighbours": "4 Zr at 2.15 to 2.27 Å", "Bader_charge_e": -1.36, "shift_from_the_mean_eV": 0.22}, {"is_this_atom's": true, "share": 0.5, "neighbours": "3 Zr at 2.05 to 2.16 Å", "Bader_charge_e": -1.3, "shift_from_the_mean_eV": -0.22}]}, {"line": "Zr 3d", "atom": "Zr18", "which": "of the Zr at and around the defect, the one with the largest initial-state shift, which is on or near a site of its own, 4.0 Å from the nearest part of the defect", "neighbours_in_r²SCAN": "7 O at 2.00 to 2.28 Å", "Bader_charge_in_r²SCAN_e": 2.65, "against": "the line of Zr in the perfect crystal", "shift_eV": {"r²SCAN": -0.27, "HSE06": -0.28, "PBEsol": -0.26}, "agreement_between_methods": "The three methods agree on the sign. They span 0.02 eV, or 7% of their mean size.", "parts_in_r²SCAN_eV": {"initial_state": -0.28, "screening": 0.01}, "alignment_and_images_included_in_r²SCAN_eV": -0.2, "reference_sites_in_r²SCAN": [{"neighbours": "7 O at 2.05 to 2.27 Å", "Bader_charge_e": 2.66}]}], "structure_in_r²SCAN": {"shape": "One Y lies on a 7-fold site of Zr, with 7 O at 2.17 to 2.36 Å.", "largest_force_eV_per_Å": 0.03, "triplet_above_the_closed_shell_at_this_structure_and_k_point_eV": 4.26, "nearest_and_most_shifted_atoms": {"columns": "atom, x, y and z (Å from the defect's middle), Bader charge (e), and initial-state shift (eV; O 1s and Zr 3d) from its own site in the perfect crystal, or for one of the defect's own atoms from its reference", "rows": ["Y1 0.000 0.000 0.000 +2.23 –", "O2 1.831 -1.117 0.357 -1.31 -0.45", "O3 1.226 1.631 -0.760 -1.31 -0.54", "O4 -0.726 -1.533 -1.474 -1.37 -0.37", "O5 0.808 0.735 2.001 -1.31 -0.41", "O6 -1.642 1.204 1.058 -1.37 -0.42", "O7 -1.162 -1.590 1.257 -1.36 -0.27", "O8 -1.185 1.128 -1.694 -1.37 -0.38", "Zr9 2.494 -0.408 2.218 +2.65 -0.26", "Zr10 -2.253 -2.588 -0.418 +2.65 -0.17", "Zr11 0.444 2.216 -2.620 +2.65 -0.24", "Zr12 -0.429 2.197 2.639 +2.65 -0.26", "Zr13 -2.222 2.637 -0.405 +2.66 -0.17", "Zr14 -2.666 -0.398 2.222 +2.66 -0.18", "Zr15 -1.809 -0.404 -3.043 +2.65 -0.18", "O16 -3.441 -1.071 0.309 -1.30 -0.17", "Zr17 2.936 -2.584 -0.412 +2.65 -0.28", "Zr18 2.915 2.654 -0.433 +2.65 -0.28"]}, "primitive_cell_Å": ["5.1534 0.0000 -0.0098", "0.0000 5.2249 0.0000", "-0.8617 0.0000 5.2606"], "supercell_matrix": [[-1, -2, -1], [1, -2, 1], [-2, 1, 1]], "nearest_image_Å": 12.5}, "run_times": ["r²SCAN relaxation in VASP, with core levels and a triplet's single point (144 atoms): 869 s on 16 vCPUs (Intel Xeon).", "r²SCAN relaxation of the perfect cell in VASP, with core levels and Bader charges (144 atoms): 405 s on 16 vCPUs (AMD EPYC).", "r²SCAN single point in VASP, and its Bader charges in critic2, 2 runs (144 atoms): 234 to 312 s each on 16 vCPUs (AMD EPYC).", "r²SCAN single points without a core hole and with each, in VASP, from a semilocal warm-up, 3 runs (144 atoms): 577 to 925 s each on 16 vCPUs (AMD EPYC).", "HSE06 single point without a core hole, in VASP, from a semilocal warm-up, 2 runs (144 atoms): 1,072 to 1,351 s each on 16 vCPUs (AMD EPYC, Intel Xeon).", "HSE06 single point with a core hole, in VASP, from a semilocal warm-up, 5 runs (144 atoms): 1,100 to 1,299 s each on 16 vCPUs (AMD EPYC).", "PBEsol single points without a core hole and with each, in VASP, from a semilocal warm-up, 3 runs (144 atoms): 239 to 576 s each on 16 vCPUs (AMD EPYC).", "PBEsol single point without a core hole, in VASP, from a semilocal warm-up (144 atoms): 140 s on 16 vCPUs (AMD EPYC)."]}